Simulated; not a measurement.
{"material": "Ca(111) on TiSi(210) (FeB structure)", "family": "metal films on ceramics with which they would react", "design": {"metal": "Ca(111)", "substrate": "TiSi(210)"}, "interface": "Ca(111) on TiSi(210) (FeB structure)", "metal_structure": "fcc", "model": "A clean film on a clean face, at 0 K. It is strained to a common cell with at least six of its atoms to a layer, and never to a smaller one or a multiple of that, even where the two lattices match, so it usually meets the face at many different sites. The work of adhesion is the work to part them, or twice the metal's surface energy if that is less. The contact angle follows from it by the Young–Dupré equation.", "method": "r²SCAN+rVV10 with PAW at 450 eV, in the DFT code. The learned potential PET-MAD searched for the face's reconstruction and the film's placing, and DFT relaxed the lowest that it found, with the ceramic's lower half held and the film's outer layers rigid. There is no dipole correction. Each material's crystal and surface energy, and an insulator's band edges, were calculated once beforehand, and aren't among this design's timed runs.", "check_against_measurements": {"summary": "This method failed its check. On 45 pairs that would react, changes in the work of adhesion were 1.3 J/m² from those of liquid drops, mostly read at second hand, where 0.45 was allowed and predicting none gives 0.94. Under half of the large changes had the right sign. The drops' works were divided by 0.78, for temperature. A real drop lies on the products of its reaction, while this film lies on the unreacted crystal. The angle was not scored, and the height and any barrier are unchecked.", "properties": {}}, "work_of_adhesion_J_per_m2": 1.12, "work_to_part_J_per_m2": 1.8, "work_to_part_before_sides_relax_J_per_m2": 1.91, "work_to_part_by_PET_MAD_J_per_m2": 1.58, "given_back_as_sides_relax_J_per_m2": {"film": 0.06, "ceramic": 0.05}, "contact_angle_degrees": 0, "metal_surface_energy_J_per_m2": 0.56, "ceramic_surface_energy_mean_of_both_faces_J_per_m2": 1.82, "first_layer_above_highest_ceramic_atom_angstrom": 2.2, "first_layer_to_nearest_ceramic_atom": {"Ca–Si": {"least_angstrom": 2.88, "mean_angstrom": 3.06, "film_atoms": 11, "film_atoms_near_the_least": 9, "near_means_within_angstrom": 0.35}, "Ca–Ti": {"least_angstrom": 2.95, "mean_angstrom": 3.25, "film_atoms": 11, "film_atoms_near_the_least": 7, "near_means_within_angstrom": 0.35}}, "in_the_top_angstrom_of_a_cell_of_the_bare_face": "4 Si and 4 Ti", "area_angstrom2": 145.5, "film_principal_strains": [0.0632, -0.0667], "angle_as_laid_between_film_shortest_in_plane_bond_and_face_shortest_repeat_degrees": 12.2, "k_mesh": [3, 2, 1], "crystals": ["TiSi is indexed in Pnma, with a = 6.490 Å, b = 3.627 Å, c = 4.982 Å, as DFT relaxed it. It started from the Materials Project's entry mp-7092, which PET-MAD relaxed first."], "structure_relaxed_by_PET_MAD": {"cell_angstrom": [[-9.734, 0.0, 0.0], [0.0, -14.945, 0.0], [0.0, 0.0, 31.253]], "elements": ["Si", "Si", "Si", "Si", "Si", "Si", "Ti", "Ti", "Ti", "Ti", "Ti", "Ti", "Ti", "Ti", "Ti", "Ti", "Ti", "Ti", "Si", "Si", "Si", "Si", "Si", "Si", "Si", "Si", "Si", "Si", "Si", "Si", "Ti", "Ti", "Ti", "Ti", "Ti", "Ti", "Ti", "Ti", "Ti", "Ti", "Ti", "Ti", "Si", "Si", "Si", "Si", "Si", "Si", "Si", "Si", "Si", "Si", "Si", "Si", "Ti", "Ti", "Ti", "Ti", "Ti", "Ti", "Ti", "Ti", "Ti", "Ti", "Ti", "Ti", "Si", "Si", "Si", "Si", "Si", "Si", "Si", "Si", "Si", "Si", "Si", "Si", "Ti", "Ti", "Ti", "Ti", "Ti", "Ti", "Ti", "Ti", "Ti", "Ti", "Ti", "Ti", "Si", "Si", "Si", "Si", "Si", "Si", "Ca", "Ca", "Ca", "Ca", "Ca", "Ca", "Ca", "Ca", "Ca", "Ca", "Ca", "Ca", "Ca", "Ca", "Ca", "Ca", "Ca", "Ca", "Ca", "Ca", "Ca", "Ca", "Ca", "Ca", "Ca", "Ca", "Ca", "Ca", "Ca", "Ca", "Ca", "Ca", "Ca", "Ca", "Ca", "Ca", "Ca", "Ca", "Ca", "Ca", "Ca", "Ca", "Ca", "Ca"], "positions_angstrom": [[-8.055, -9.215, 5.5], [-8.055, -4.233, 5.5], [-8.055, -14.197, 5.5], [-3.188, -8.224, 5.5], [-3.188, -3.242, 5.5], [-3.188, -13.206, 5.5], [-5.55, -9.362, 5.908], [-5.55, -4.381, 5.908], [-5.55, -14.344, 5.908], [-0.683, -8.076, 5.908], [-0.683, -3.094, 5.908], [-0.683, -13.058, 5.908], [-7.527, -6.827, 6.324], [-7.527, -1.845, 6.324], [-7.527, -11.809, 6.324], [-2.659, -5.629, 6.324], [-2.659, -0.648, 6.324], [-2.659, -10.611, 6.324], [-0.09, -5.647, 6.177], [-0.09, -0.666, 6.177], [-0.09, -10.629, 6.177], [-4.957, -6.809, 6.176], [-4.957, -1.827, 6.176], [-4.957, -11.791, 6.176], [-1.02, -9.289, 8.049], [-1.02, -4.307, 8.049], [-1.02, -14.27, 8.049], [-5.888, -8.148, 8.049], [-5.888, -3.167, 8.049], [-5.888, -13.13, 8.049], [-3.328, -8.11, 8.169], [-3.328, -3.128, 8.169], [-3.328, -13.092, 8.169], [-8.194, -9.326, 8.169], [-8.194, -4.345, 8.169], [-8.194, -14.308, 8.169], [-0.454, -6.833, 8.676], [-0.454, -1.851, 8.676], [-0.454, -11.814, 8.676], [-5.322, -5.622, 8.676], [-5.322, -0.64, 8.676], [-5.322, -10.604, 8.676], [-2.758, -5.704, 8.822], [-2.758, -0.722, 8.822], [-2.758, -10.685, 8.822], [-7.625, -6.751, 8.822], [-7.625, -1.769, 8.822], [-7.625, -11.733, 8.822], [-8.547, -8.23, 10.442], [-8.55, -3.248, 10.437], [-8.543, -13.225, 10.408], [-3.674, -9.207, 10.474], [-3.684, -4.222, 10.432], [-3.677, -14.186, 10.443], [-5.997, -8.104, 10.648], [-5.998, -3.119, 10.638], [-5.994, -13.08, 10.657], [-1.127, -9.344, 10.647], [-1.132, -4.354, 10.65], [-1.127, -14.331, 10.627], [-3.088, -6.812, 11.17], [-3.087, -1.831, 11.18], [-3.09, -11.797, 11.187], [-7.97, -5.647, 11.159], [-7.948, -0.658, 11.169], [-7.958, -10.627, 11.164], [-5.403, -5.666, 11.233], [-5.394, -0.668, 11.236], [-5.395, -10.635, 11.253], [-0.543, -6.819, 11.233], [-0.53, -1.82, 11.232], [-0.534, -11.802, 11.183], [-1.438, -8.135, 13.217], [-1.456, -3.121, 13.143], [-1.436, -13.133, 13.053], [-6.323, -9.294, 13.092], [-6.344, -4.336, 13.037], [-6.305, -14.276, 13.131], [-8.643, -8.152, 12.955], [-8.616, -3.149, 12.944], [-8.62, -13.124, 12.866], [-3.752, -9.298, 13.035], [-3.777, -4.281, 12.921], [-3.755, -14.264, 12.958], [-5.712, -6.87, 13.437], [-5.721, -1.943, 13.357], [-5.72, -11.863, 13.408], [-0.87, -5.534, 13.331], [-0.814, -0.586, 13.372], [-0.823, -10.579, 13.273], [-3.188, -6.625, 13.832], [-3.216, -1.639, 13.903], [-3.159, -11.694, 13.906], [-8.107, -5.775, 13.847], [-8.045, -0.743, 13.872], [-8.091, -10.766, 13.871], [-8.252, -13.044, 15.909], [-14.477, -11.462, 16.435], [-10.906, -10.163, 16.212], [-9.345, -17.187, 16.052], [-5.527, -15.477, 16.058], [-11.856, -14.06, 15.933], [-9.944, -21.317, 16.233], [-6.416, -19.548, 16.028], [-12.616, -18.756, 15.956], [-7.272, -23.709, 15.96], [-13.62, -22.504, 16.467], [-11.351, -12.302, 19.356], [-7.793, -10.923, 19.259], [-13.963, -9.575, 19.537], [-12.212, -16.369, 19.211], [-8.675, -14.994, 19.288], [-14.883, -13.67, 19.417], [-13.074, -20.382, 19.451], [-9.549, -19.092, 19.361], [-15.761, -17.706, 19.336], [-10.457, -23.158, 19.429], [-6.879, -21.799, 19.288], [-14.092, -11.684, 22.55], [-10.552, -10.325, 22.55], [-7.013, -8.966, 22.55], [-14.977, -15.76, 22.55], [-11.437, -14.401, 22.55], [-7.898, -13.042, 22.55], [-15.862, -19.836, 22.55], [-12.322, -18.477, 22.55], [-8.783, -17.118, 22.55], [-13.207, -22.553, 22.55], [-9.668, -21.194, 22.55], [-9.962, -12.59, 25.753], [-16.157, -11.231, 25.753], [-12.617, -9.872, 25.753], [-10.847, -16.666, 25.753], [-7.308, -15.307, 25.753], [-13.502, -13.948, 25.753], [-11.732, -20.742, 25.753], [-8.193, -19.383, 25.753], [-14.387, -18.024, 25.753], [-9.078, -23.459, 25.753], [-15.272, -22.1, 25.753]]}, "structure_relaxed_by_DFT": {"cell_angstrom": [[-9.734, 0.0, 0.0], [0.0, -14.945, 0.0], [0.0, 0.0, 31.253]], "elements": ["Si", "Si", "Si", "Si", "Si", "Si", "Ti", "Ti", "Ti", "Ti", "Ti", "Ti", "Ti", "Ti", "Ti", "Ti", "Ti", "Ti", "Si", "Si", "Si", "Si", "Si", "Si", "Si", "Si", "Si", "Si", "Si", "Si", "Ti", "Ti", "Ti", "Ti", "Ti", "Ti", "Ti", "Ti", "Ti", "Ti", "Ti", "Ti", "Si", "Si", "Si", "Si", "Si", "Si", "Si", "Si", "Si", "Si", "Si", "Si", "Ti", "Ti", "Ti", "Ti", "Ti", "Ti", "Ti", "Ti", "Ti", "Ti", "Ti", "Ti", "Si", "Si", "Si", "Si", "Si", "Si", "Si", "Si", "Si", "Si", "Si", "Si", "Ti", "Ti", "Ti", "Ti", "Ti", "Ti", "Ti", "Ti", "Ti", "Ti", "Ti", "Ti", "Si", "Si", "Si", "Si", "Si", "Si", "Ca", "Ca", "Ca", "Ca", "Ca", "Ca", "Ca", "Ca", "Ca", "Ca", "Ca", "Ca", "Ca", "Ca", "Ca", "Ca", "Ca", "Ca", "Ca", "Ca", "Ca", "Ca", "Ca", "Ca", "Ca", "Ca", "Ca", "Ca", "Ca", "Ca", "Ca", "Ca", "Ca", "Ca", "Ca", "Ca", "Ca", "Ca", "Ca", "Ca", "Ca", "Ca", "Ca", "Ca"], "positions_angstrom": [[-8.055, -9.215, 5.5], [-8.055, -4.233, 5.5], [-8.055, -14.197, 5.5], [-3.188, -8.224, 5.5], [-3.188, -3.242, 5.5], [-3.188, -13.206, 5.5], [-5.55, -9.362, 5.908], [-5.55, -4.381, 5.908], [-5.55, -14.344, 5.908], [-0.683, -8.076, 5.908], [-0.683, -3.094, 5.908], [-0.683, -13.058, 5.908], [-7.527, -6.827, 6.324], [-7.527, -1.845, 6.324], [-7.527, -11.809, 6.324], [-2.659, -5.629, 6.324], [-2.659, -0.648, 6.324], [-2.659, -10.611, 6.324], [-0.09, -5.647, 6.177], [-0.09, -0.666, 6.177], [-0.09, -10.629, 6.177], [-4.957, -6.809, 6.176], [-4.957, -1.827, 6.176], [-4.957, -11.791, 6.176], [-1.02, -9.289, 8.049], [-1.02, -4.307, 8.049], [-1.02, -14.27, 8.049], [-5.888, -8.148, 8.049], [-5.888, -3.167, 8.049], [-5.888, -13.13, 8.049], [-3.328, -8.11, 8.169], [-3.328, -3.128, 8.169], [-3.328, -13.092, 8.169], [-8.194, -9.326, 8.169], [-8.194, -4.345, 8.169], [-8.194, -14.308, 8.169], [-0.454, -6.833, 8.676], [-0.454, -1.851, 8.676], [-0.454, -11.814, 8.676], [-5.322, -5.622, 8.676], [-5.322, -0.64, 8.676], [-5.322, -10.604, 8.676], [-2.758, -5.704, 8.822], [-2.758, -0.722, 8.822], [-2.758, -10.685, 8.822], [-7.625, -6.751, 8.822], [-7.625, -1.769, 8.822], [-7.625, -11.733, 8.822], [-8.585, -8.22, 10.434], [-8.588, -3.236, 10.428], [-8.579, -13.213, 10.401], [-3.71, -9.221, 10.469], [-3.721, -4.238, 10.42], [-3.718, -14.202, 10.431], [-6.031, -8.112, 10.649], [-6.031, -3.124, 10.635], [-6.03, -13.085, 10.66], [-1.164, -9.339, 10.663], [-1.168, -4.35, 10.658], [-1.164, -14.327, 10.628], [-3.132, -6.817, 11.135], [-3.136, -1.836, 11.148], [-3.14, -11.806, 11.141], [-8.014, -5.64, 11.117], [-7.994, -0.652, 11.138], [-8.006, -10.624, 11.137], [-5.444, -5.676, 11.226], [-5.439, -0.671, 11.229], [-5.438, -10.641, 11.252], [-0.58, -6.816, 11.233], [-0.573, -1.819, 11.226], [-0.576, -11.802, 11.178], [-1.519, -8.123, 13.165], [-1.538, -3.112, 13.103], [-1.522, -13.136, 12.99], [-6.406, -9.304, 13.044], [-6.422, -4.34, 12.98], [-6.385, -14.277, 13.101], [-8.719, -8.172, 12.944], [-8.7, -3.166, 12.934], [-8.703, -13.144, 12.858], [-3.837, -9.278, 13.024], [-3.861, -4.258, 12.902], [-3.846, -14.253, 12.936], [-5.783, -6.869, 13.409], [-5.796, -1.94, 13.317], [-5.794, -11.857, 13.398], [-0.932, -5.531, 13.316], [-0.889, -0.598, 13.346], [-0.915, -10.578, 13.251], [-3.255, -6.599, 13.778], [-3.285, -1.623, 13.869], [-3.225, -11.68, 13.842], [-8.152, -5.799, 13.779], [-8.114, -0.761, 13.827], [-8.166, -10.773, 13.841], [-8.2, -13.038, 15.894], [-14.413, -11.43, 16.411], [-10.783, -10.14, 16.166], [-9.33, -17.149, 16.063], [-5.502, -15.462, 16.0], [-11.827, -14.003, 15.857], [-9.85, -21.317, 16.203], [-6.397, -19.523, 15.93], [-12.577, -18.752, 15.918], [-7.185, -23.731, 15.902], [-13.549, -22.492, 16.441], [-11.377, -12.272, 19.301], [-7.804, -10.895, 19.197], [-13.989, -9.547, 19.514], [-12.234, -16.341, 19.133], [-8.701, -14.968, 19.252], [-14.9, -13.656, 19.373], [-13.096, -20.346, 19.42], [-9.572, -19.078, 19.33], [-15.789, -17.679, 19.271], [-10.477, -23.142, 19.388], [-6.894, -21.771, 19.214], [-14.074, -11.678, 22.512], [-10.534, -10.319, 22.512], [-6.994, -8.961, 22.512], [-14.958, -15.754, 22.512], [-11.419, -14.395, 22.512], [-7.879, -13.037, 22.512], [-15.843, -19.83, 22.512], [-12.304, -18.471, 22.512], [-8.764, -17.113, 22.512], [-13.189, -22.547, 22.512], [-9.649, -21.189, 22.512], [-9.944, -12.584, 25.715], [-16.138, -11.225, 25.715], [-12.599, -9.866, 25.715], [-10.829, -16.66, 25.715], [-7.289, -15.301, 25.715], [-13.484, -13.942, 25.715], [-11.714, -20.736, 25.715], [-8.174, -19.377, 25.715], [-14.368, -18.018, 25.715], [-9.059, -23.453, 25.715], [-15.253, -22.094, 25.715]]}, "work_of_adhesion_is_capped": "The calculated work to part is larger than the metal's own work of cohesion, so the work of adhesion is the latter. The work to part is the interface's, and a margin of under about 0.1 J/m² doesn't settle which would break first.", "notes_on_the_results": {"warnings": ["By PET-MAD's energies of known phases, these two would react, by 0.13 eV an atom. This is their contact before any new phase has grown."]}, "run_times": ["search of a film's placings with PET-MAD (140 atoms): 89 s on 16 vCPUs (Intel Xeon).", "r²SCAN+rVV10 relaxation of a slab, 5 runs (44 to 140 atoms): 48 to 261 s each on 16 vCPUs (AMD EPYC, Intel Xeon)."]}